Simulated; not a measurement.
{"material": "amorphous SiO₂/largely crystalline HfO₂ with an oxide layer of 75% Ti and 25% Nb", "family": "dipole layers between amorphous silica and largely crystalline hafnia", "design": {"dopant": "Ti", "codopant": "Nb", "share": 25}, "added_cations_1e14_per_cm2": {"Nb": 1.81, "Ti": 5.44}, "method": "Learned potentials made this structure. NEP89 quenched the two films, and PET-MAD relaxed them, and then, with every mass set to 25 u, melted the middle of the stack at 5000 K, held it at 3200 K for 4.5 ps, cooled it to 1400 K in 9 ps and then to 100 K, and relaxed it. r²SCAN at 500 eV (PAW, Γ point, dipole correction) then relaxed it for up to 12 steps, towards 0.12 eV/Å. Atoms tagged 0 stayed where the potentials put them, and those tagged 2 moved as one body. The undoped stacks' and crystalline oxides' values were calculated beforehand in the DFT code, with the same PAW files. A threshold shift is the vacuum step of a blank, which is the same stack with a layer of HfO₂, less this stack's.", "check_against_measurements": "This method missed its check: for six elements, differences between mean shifts were 0.32 V off, where 0.25 was allowed and predicting no change gives 0.44. That supports a large change's direction, and not its size. The other quantities are unchecked. No measured shift was compared for Nb. Measured with Ti alone, in other stacks: about +0.25 V for 1 nm of its oxide (Maeng et al., Applied Physics Letters 96, 082905, 2010).", "limits": "There is no silicon channel, gate metal or fixed charge, and the layer was put at the interface by hand. The potentials have no explicit long-range electrostatics. PET-MAD's energies favour large dipoles more than r²SCAN's do, so it probably exaggerates differences between layers. The slab's free faces can set its gap. The melt's height is fixed by an assumed volume for each oxide, which the added thickness mostly repeats.", "note": "This is one small glass. Its step scatters from glass to glass by 0.6 to 1.2 V, depending on the layer, so only the mean of many is a prediction. A state's shares are as the DFT code divides it among the atoms, and another division would give other shares.", "zero_of_the_shifts": "The blank only adds HfO₂ to HfO₂, which should shift nothing, yet its vacuum step lies 0.26 ± 0.05 V from that of the stack with no layer, for an unknown cause. So the zero of these shifts is unsure by about that much, and those from the blank were mostly more negative than the measured ones. This layer's mean shift is negative from the blank and positive from the stack with no layer, so the calculation doesn't show which way it moves a threshold.", "threshold_shift_of_all_cells_V": {"mean": -0.107, "standard_error": 0.066, "cells": 125, "mean_from_the_stack_with_no_layer": 0.155}, "r2SCAN": {"vacuum_step_hafnia_less_silica_eV": -1.55, "slab_gap_eV": 3.005, "highest_filled_state_shares": {"Si": 0.0, "O": 0.95, "Hf": 0.05, "Nb": 0.0, "Ti": 0.0}, "lowest_empty_state_shares": {"Si": 0.01, "O": 0.24, "Hf": 0.03, "Nb": 0.18, "Ti": 0.55}, "threshold_shift_V": -0.382, "largest_force_left_eV_per_angstrom": 0.105, "dopants": {"Nb": {"effective_coordination_number": 4.48, "oxygen_bond_angstrom": 1.884, "share_of_its_oxygens_on_Si": 0.33, "share_of_its_oxygens_on_Hf": 0.44}, "Ti": {"effective_coordination_number": 4.48, "oxygen_bond_angstrom": 1.878, "share_of_its_oxygens_on_Si": 0.09, "share_of_its_oxygens_on_Hf": 0.73}}, "Si_O_Si_bridges": 44, "oxygens_on_one_Si": 8, "O_O_bonds": 0}, "structure_from_the_learned_potentials": {"cell_angstrom": [10.5, 10.5, 29.0], "elements": "Si O O O O Si Si O O O Si O Si O O Si Si O Si Si O O O O O O O Si O O Si O O O O O O O Si O Si Si O O Si O Si O O O O Si O O O O Si O O O Si O O Si O O Si O O Si Si Si O Hf Hf O O O O O O O O Hf O Hf O O O O O Hf O Hf O Hf O O O O O Hf Hf O O Hf Hf O O O O O Hf Hf O O O O Hf Hf O O O O Hf Hf O O O O Hf Hf O O Hf Hf O Hf Hf O O O Hf O O O O O O Nb Ti O O O Nb O O O O Ti Ti Ti Ti O Ti O O O O", "tags": "0000010110110111001010101011001011000011011001010110110111100001101001002212221211111122212121211221211122121112221111221221121112222221122122111111111111111111111111111", "positions_angstrom": [[2.89, 8.423, 5.706], [7.888, 6.806, 6.054], [8.286, 2.009, 7.032], [9.665, 8.575, 5.558], [4.387, 8.602, 5.13], [0.607, 0.658, 14.718], [6.776, 9.222, 8.587], [5.348, 1.826, 14.099], [1.32, 5.117, 13.157], [8.072, 8.752, 7.723], [0.596, 9.698, 12.04], [10.387, 4.436, 9.926], [1.938, 3.24, 6.773], [7.414, 10.244, 9.618], [7.719, 4.702, 10.47], [9.055, 5.348, 9.815], [1.843, 8.073, 8.247], [3.144, 2.26, 6.293], [8.881, 7.449, 11.966], [1.388, 6.0, 6.247], [6.297, 1.78, 10.39], [4.971, 0.527, 5.54], [2.106, 9.133, 12.16], [1.742, 9.541, 5.348], [8.914, 1.454, 10.847], [8.966, 5.626, 8.242], [9.311, 6.766, 10.566], [6.204, 4.612, 11.129], [0.643, 9.047, 7.706], [0.4, 2.81, 6.468], [10.364, 1.208, 10.136], [2.182, 4.626, 6.01], [4.604, 8.519, 11.354], [6.415, 4.055, 12.626], [7.006, 9.18, 5.295], [5.868, 2.868, 5.985], [1.496, 6.551, 7.779], [10.315, 5.756, 5.95], [3.012, 8.154, 11.249], [6.274, 7.963, 9.47], [8.16, 8.385, 6.129], [7.441, 0.769, 10.855], [6.994, 0.103, 12.267], [10.125, 0.452, 6.078], [8.85, 5.644, 6.619], [1.006, 2.261, 10.567], [0.329, 9.528, 6.168], [2.336, 8.18, 9.766], [4.987, 1.571, 8.044], [1.741, 10.378, 18.499], [2.825, 6.716, 11.881], [9.874, 1.693, 7.05], [0.398, 10.253, 10.54], [8.507, 7.127, 15.939], [2.157, 7.042, 5.27], [5.565, 6.099, 11.157], [5.953, 7.64, 11.012], [2.384, 4.407, 10.839], [7.301, 7.868, 11.933], [5.635, 9.435, 7.46], [4.702, 1.822, 6.452], [6.578, 3.609, 8.346], [3.113, 8.473, 7.323], [2.684, 5.169, 12.229], [9.602, 4.677, 15.221], [1.97, 3.516, 8.358], [1.326, 3.69, 9.87], [10.328, 1.296, 8.534], [8.047, 4.34, 6.154], [5.619, 2.639, 9.215], [7.188, 3.207, 6.876], [5.518, 9.542, 5.847], [3.432, 2.124, 22.042], [10.431, 0.654, 23.435], [1.063, 6.614, 17.412], [6.927, 2.123, 22.047], [5.176, 4.611, 23.812], [5.182, 7.052, 23.863], [5.204, 8.748, 20.195], [5.183, 9.86, 23.808], [2.158, 0.481, 15.164], [6.895, 3.254, 18.417], [8.764, 8.749, 20.262], [3.406, 9.619, 19.544], [7.237, 4.134, 15.42], [8.469, 1.824, 18.81], [10.428, 4.652, 21.855], [10.426, 7.375, 22.05], [10.436, 9.903, 21.851], [10.121, 10.219, 15.59], [1.684, 9.858, 23.806], [6.71, 4.88, 19.672], [3.429, 4.652, 21.856], [3.146, 4.994, 19.72], [10.429, 2.126, 22.049], [9.972, 5.068, 19.834], [9.796, 5.39, 17.749], [3.43, 7.373, 22.052], [8.677, 4.611, 23.81], [6.976, 8.666, 17.704], [6.934, 7.371, 22.044], [1.782, 1.882, 18.842], [8.886, 9.072, 16.611], [1.701, 3.43, 20.207], [1.684, 1.799, 23.858], [3.432, 0.653, 23.433], [5.148, 2.196, 18.664], [8.675, 7.056, 23.87], [6.791, 5.761, 17.683], [7.292, 9.824, 15.446], [1.296, 5.902, 19.422], [3.436, 9.898, 21.851], [6.93, 5.905, 23.439], [8.678, 3.241, 22.337], [4.592, 1.542, 16.845], [3.657, 1.122, 19.552], [9.861, 8.686, 12.268], [1.573, 5.133, 16.0], [6.928, 0.656, 23.438], [8.679, 8.491, 22.334], [8.885, 2.291, 16.956], [1.677, 4.608, 23.811], [8.683, 9.864, 23.803], [5.128, 3.499, 20.267], [5.286, 3.853, 14.262], [1.679, 8.489, 22.334], [10.44, 8.264, 17.916], [3.478, 3.615, 18.265], [0.682, 7.363, 15.418], [5.177, 1.804, 23.865], [5.178, 3.243, 22.337], [5.182, 8.489, 22.336], [1.673, 7.05, 23.864], [6.93, 9.901, 21.854], [10.425, 5.904, 23.44], [7.018, 9.391, 19.571], [10.397, 1.297, 19.468], [1.68, 3.241, 22.335], [3.426, 5.903, 23.442], [9.272, 6.435, 13.18], [8.677, 1.804, 23.864], [6.931, 4.649, 21.856], [0.039, 9.663, 19.503], [6.655, 0.858, 19.268], [8.811, 10.315, 18.273], [1.726, 8.636, 20.237], [4.974, 5.883, 19.349], [8.809, 3.386, 20.134], [0.464, 0.342, 13.138], [0.18, 5.944, 14.365], [8.22, 5.528, 16.559], [5.194, 7.392, 16.021], [7.899, 1.645, 14.209], [4.576, 4.758, 16.116], [8.834, 2.832, 15.224], [3.922, 4.692, 13.1], [3.309, 2.919, 14.913], [1.49, 2.611, 17.077], [8.343, 6.025, 20.011], [6.566, 0.357, 14.025], [5.575, 9.088, 16.45], [4.879, 6.129, 17.258], [3.87, 1.103, 15.258], [3.083, 6.433, 17.821], [2.708, 3.793, 16.392], [0.071, 2.212, 14.747], [5.061, 3.813, 10.214], [4.366, 9.404, 17.736], [4.914, 10.045, 14.852]]}, "structure_after_r2SCAN": {"cell_angstrom": [10.5, 10.5, 29.0], "elements": "Si O O O O Si Si O O O Si O Si O O Si Si O Si Si O O O O O O O Si O O Si O O O O O O O Si O Si Si O O Si O Si O O O O Si O O O O Si O O O Si O O Si O O Si O O Si Si Si O Hf Hf O O O O O O O O Hf O Hf O O O O O Hf O Hf O Hf O O O O O Hf Hf O O Hf Hf O O O O O Hf Hf O O O O Hf Hf O O O O Hf Hf O O O O Hf Hf O O Hf Hf O Hf Hf O O O Hf O O O O O O Nb Ti O O O Nb O O O O Ti Ti Ti Ti O Ti O O O O", "tags": "0000010110110111001010101011001011000011011001010110110111100001101001002212221211111122212121211221211122121112221111221221121112222221122122111111111111111111111111111", "positions_angstrom": [[2.89, 8.423, 5.706], [7.888, 6.806, 6.054], [8.286, 2.009, 7.032], [9.665, 8.575, 5.558], [4.387, 8.602, 5.13], [0.236, 0.617, 14.642], [6.776, 9.222, 8.587], [4.934, 1.75, 13.911], [1.149, 5.099, 13.101], [8.072, 8.752, 7.723], [0.529, 9.659, 11.998], [10.31, 4.348, 9.912], [1.938, 3.24, 6.773], [7.395, 10.266, 9.603], [7.66, 4.67, 10.487], [9.001, 5.297, 9.806], [1.843, 8.073, 8.247], [3.144, 2.26, 6.293], [8.817, 7.4, 11.928], [1.388, 6.0, 6.247], [6.281, 1.821, 10.383], [4.971, 0.527, 5.54], [2.087, 9.233, 12.133], [1.742, 9.541, 5.348], [8.883, 1.458, 10.855], [8.966, 5.626, 8.242], [9.255, 6.722, 10.535], [6.124, 4.59, 11.109], [0.643, 9.047, 7.706], [0.4, 2.81, 6.468], [10.332, 1.195, 10.134], [2.182, 4.626, 6.01], [4.56, 8.5, 11.385], [6.237, 3.973, 12.594], [7.006, 9.18, 5.295], [5.868, 2.868, 5.985], [1.496, 6.551, 7.779], [10.315, 5.756, 5.95], [2.96, 8.184, 11.263], [6.234, 7.977, 9.468], [8.16, 8.385, 6.129], [7.401, 0.785, 10.842], [6.886, 0.108, 12.226], [10.125, 0.452, 6.078], [8.85, 5.644, 6.619], [1.003, 2.225, 10.567], [0.329, 9.528, 6.168], [2.322, 8.193, 9.767], [4.987, 1.571, 8.044], [1.262, 10.373, 18.376], [2.662, 6.773, 11.916], [9.874, 1.693, 7.05], [0.299, 10.207, 10.503], [8.088, 7.119, 15.813], [2.157, 7.042, 5.27], [5.526, 6.095, 11.161], [5.909, 7.637, 11.002], [2.303, 4.454, 10.809], [7.264, 7.899, 11.896], [5.635, 9.435, 7.46], [4.702, 1.822, 6.452], [6.578, 3.609, 8.346], [3.113, 8.473, 7.323], [2.527, 5.213, 12.21], [9.259, 4.655, 15.134], [1.97, 3.516, 8.358], [1.284, 3.664, 9.854], [10.328, 1.296, 8.534], [8.047, 4.34, 6.154], [5.597, 2.65, 9.195], [7.188, 3.207, 6.876], [5.518, 9.542, 5.847], [2.938, 2.119, 21.917], [9.937, 0.648, 23.31], [0.663, 6.607, 17.345], [6.433, 2.118, 21.921], [4.682, 4.606, 23.687], [4.688, 7.047, 23.738], [4.706, 8.734, 20.074], [4.689, 9.855, 23.683], [1.759, 0.451, 15.173], [6.434, 3.21, 18.266], [8.27, 8.768, 20.128], [2.92, 9.605, 19.417], [6.882, 4.151, 15.325], [8.004, 1.8, 18.686], [9.934, 4.646, 21.73], [9.932, 7.37, 21.924], [9.942, 9.897, 21.726], [9.697, 10.184, 15.454], [1.19, 9.852, 23.681], [6.32, 4.825, 19.554], [2.935, 4.647, 21.731], [2.724, 4.976, 19.59], [9.935, 2.121, 21.924], [9.573, 5.006, 19.712], [9.421, 5.398, 17.637], [2.936, 7.367, 21.927], [8.183, 4.606, 23.685], [6.511, 8.635, 17.586], [6.44, 7.365, 21.918], [1.326, 1.874, 18.717], [8.45, 9.048, 16.492], [1.184, 3.441, 20.063], [1.19, 1.794, 23.733], [2.938, 0.648, 23.308], [4.692, 2.175, 18.546], [8.181, 7.05, 23.745], [6.418, 5.731, 17.58], [6.853, 9.736, 15.322], [0.87, 5.912, 19.348], [2.942, 9.892, 21.726], [6.436, 5.9, 23.314], [8.184, 3.236, 22.212], [4.205, 1.55, 16.691], [3.191, 1.096, 19.414], [9.903, 8.54, 12.257], [1.201, 5.09, 15.935], [6.434, 0.65, 23.312], [8.185, 8.486, 22.209], [8.598, 2.417, 16.926], [1.183, 4.602, 23.686], [8.189, 9.859, 23.678], [4.668, 3.473, 20.14], [5.045, 3.769, 14.191], [1.185, 8.483, 22.209], [9.994, 8.248, 17.798], [3.018, 3.553, 18.168], [0.355, 7.321, 15.341], [4.683, 1.799, 23.74], [4.684, 3.238, 22.212], [4.688, 8.484, 22.211], [1.179, 7.044, 23.739], [6.436, 9.896, 21.729], [9.931, 5.898, 23.315], [6.513, 9.368, 19.443], [9.929, 1.291, 19.351], [1.186, 3.236, 22.21], [2.932, 5.898, 23.317], [9.061, 6.339, 13.127], [8.183, 1.798, 23.739], [6.437, 4.643, 21.73], [-0.443, 9.663, 19.378], [6.18, 0.829, 19.135], [8.351, 10.321, 18.105], [1.237, 8.631, 20.108], [4.582, 5.834, 19.234], [8.3, 3.367, 20.014], [0.249, 0.309, 13.06], [-0.038, 5.857, 14.318], [7.852, 5.522, 16.442], [4.746, 7.327, 15.905], [7.427, 1.613, 14.326], [4.224, 4.655, 16.071], [8.495, 2.825, 15.158], [3.76, 4.743, 13.087], [2.923, 2.884, 14.767], [1.092, 2.56, 16.927], [7.948, 5.975, 19.897], [6.186, 0.297, 13.916], [5.111, 9.028, 16.322], [4.502, 6.065, 17.17], [3.476, 1.066, 15.115], [2.685, 6.361, 17.756], [2.345, 3.724, 16.266], [-0.32, 2.166, 14.613], [4.989, 3.825, 10.154], [3.891, 9.369, 17.598], [4.504, 9.999, 14.723]]}, "run_times": ["melt and quench of 2 cells with the learned potential PET-MAD, 64 runs (169 atoms): 2,472 to 5,498 s each on 4 vCPUs (AMD EPYC, Intel Xeon).", "r²SCAN relaxation, 127 runs (169 atoms): 113 to 826 s each on 16 vCPUs (AMD EPYC, Intel Xeon).", "HSE06 single point, 4 runs (169 atoms): 507 to 950 s each on 16 vCPUs (AMD EPYC, Intel Xeon)."]}